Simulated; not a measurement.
{"formula": "NiPtO2", "space_group": "R-3m", "property": "optical response and colour of a metal", "method": {"name": "r²SCAN+U (U = 2.4 eV on Ni)", "program": "dft", "known_error": "In our tests on 21 metals, its reflectance near 633 nm missed the measured one by 4 percentage points in the median, but by 19 to 28 in copper, TiN and AuAl₂, and in an earlier test by 38 in VN."}, "notes": ["The spectrum is that of independent particles, without local fields or spin–orbit coupling. The free electrons' damping isn't calculated, but taken as 0.1 eV. The transitions between bands are smeared by 0.1 eV, and their lifetimes, which would smooth peaks and dips, are left out.", "A reflectance is a flat surface's at normal incidence, and the colour is that of its mirror reflection in daylight. They and ε are means over polarisations. The film is free-standing and has that mean ε, and the sunlight is AM1.5G. The sphere is far smaller than the wavelength, and a value for a range is a mean over photon energy. The dip is the lowest clear local minimum from 390 to 750 nm, and its place is only rough.", "These are the figures of the magnetic order that is given, and can change much with that order. The plasma energy and colour can be far off if the moments are false.", "The lowest plasmon is taken as the first energy at which ε₁ rises through zero with an ε₂ under 2, or under 5 if that zero is sharp. The strongest peak of energy loss can lie far higher.", "The remaining notes are on the crystal's structure and ground state.", "r²SCAN+U can choose the wrong magnetic order, or give one to a crystal that really has none."], "caution": "The crystal's structure or ground state is in some doubt; see the notes after the results.", "structure": {"cell": {"a": 2.886, "c": 18.018}, "sites": [["Ni", "3a", 0, 0, 0], ["Pt", "3b", 0, 0, 0.5], ["O", "6c", 0, 0, 0.3918]], "relaxed_in": "r²SCAN+U (U = 2.4 eV on Ni)", "starting_structure": "a calculated one from the Materials Project"}, "values": {"unscreened_plasma_energy_of_free_electrons_eV": 5.85, "least_unscreened_plasma_energy_over_polarisations_eV": 4.61, "polarisation_of_plasmon_and_onset": "across c", "lowest_plasmon_eV": 6.37, "interband_onset_eV": null, "reflectance_percent": {"450 nm": 27, "550 nm": 43, "633 nm": 50, "650 nm": 51}, "permittivity_at_633_nm": {"ε1": -3.7, "ε2": 5.7}, "dip_in_reflectance": {"wavelength_nm": 410, "reflectance_percent": 24}, "interband_ε2": {"0.5 eV": 23, "0.75 eV": 16, "1 eV": 9.1, "1.25 eV": 6.8, "1.5 eV": 5.6, "2 eV": 5.4, "3 eV": 4.7, "5 eV": 4.7}, "plasmonic_quality_−ε1/ε2_at_633_nm": 0.65, "colour_CIELAB": {"L*": 71, "a*": 2, "b*": 20, "C*": 20}, "sunlight_absorbed_by_an_opaque_piece_percent": 38, "daylight_through_a_10_nm_film_percent": 57, "width_of_hyperbolic_range_eV": 0.0, "absorption_of_a_small_sphere_in_water_um2_per_um3": {"400 to 700 nm": 32, "700 to 1350 nm": 11}, "mean_interband_ε2_from_800_to_2500_nm": 11}, "ground_state": {"method": "r²SCAN+U", "program": "dft", "energy_above_hull_meV_per_atom": 2, "magnetic_order": "ferromagnetic"}, "notes_on_the_results": {"notes": ["The free electrons' plasma energy is 5.85 eV (6.4 across c and 4.6 along c). The plasmon is given for light polarised across c, where the crystal conducts best. That polarisation's ε₁ first rises through zero at 2.71 eV, but with an ε₂ of 5.3 that is too damped to count as a plasmon. The lowest zero that is sharp, or has little loss, is the plasmon at 6.37 eV. By axis, the lowest plasmons are: 6.37 eV (a zero at 2.71 eV is too damped) across c and none under 8 eV (a zero at 1.82 eV is too damped) along c.", "Up to 8 eV, the mean ε₂ of the transitions between bands has local peaks of 8.1 at 3.7 eV and 4.4 at 7.5 eV. For light polarised across c, the ε₂ of the transitions between bands is already over 1 at 0.3 eV, the lowest energy that is looked at, so no onset is given. A clear window, in which it stays under 1 just above the plasmon, is looked for only where the plasmon lies under 5 eV.", "At 633 nm, by axis, ε is −6.3 + 6.2i across c and 1.3 + 4.8i along c. Depending on the polarisation, it reflects 63% across c and 26% along c, a contrast of 37 points.", "Between 0.5 and 5 eV, a small sphere of it in water absorbs with its most prominent peak at 2.43 eV, where its cross-section for each volume is 40 μm² per μm³ and ε is −2.0 + 5.1i for the polarisation that absorbs most. By 5 eV that cross-section has risen further, to 63. The sphere's plasmon needs ε₁ near −3.5 and a small ε₂.", "From 3.55 eV to 4.95 eV, ε₁ is negative for one polarisation and positive for another, and that is the widest of several such stretches. But to count as hyperbolic it has to be larger in size than ε₂ in both, and no such range is 0.05 eV wide. Within that stretch it comes nearest at 4.00 eV, where ε is −1.4 + 6.2i across c and 3.5 + 9.3i along c.", "The remaining notes are on the crystal's structure and ground state.", "The crystal comes out as a metal with its U, which suits insulators: a U favours moments, and an order of charges or orbitals that would open a gap can be missed."]}, "run_times": {"this_property": ["r²SCAN+U single point with independent-particle optics (4 atoms, 5,776 k-points, 2,888-point k-mesh for the optics, 52 bands, k·p interpolation between the k-points, spin-polarised): 39 s on 16 vCPUs (AMD EPYC)."]}}